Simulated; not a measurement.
{"subject": "A step of wet etching: the Si–C bond of SiF₃–CH₂SiH₃, attacked in water by HO₂⁻, as an oxidant, with 3 further water molecules", "context": "The cluster is a free molecule that stands for one site of SiC or SiCO, with no lattice to hold it. The etchant is met in the SC-1 clean. Clusters and etchants are crossed systematically, so this needn't be a workable etch, and one step's rate isn't a film's etch rate.", "cluster_smiles": "F[Si:1](F)(F)[CH2:2][SiH3]", "etchant_smiles": "[O-:3][OH:4]", "numbered_atoms": "1 is the centre, 2 leaves it, and 3 or an atom like it attacks, and parts from 4. Protons on N, O, S and halogens are free to move, so the names are of the starting forms.", "total_charge": -1, "method": {"search": "A learned potential (OrbMol-v2), with a correction for the solvent that we fitted to DFT, searched at random for the complexes, intermediates and saddles, with protons passing directly or by way of the other molecules. It kept only paths on which the named etchant breaks the named bond, though a water may bind the centre too, and which leave the cluster's other bonds whole. So an attack by another of the molecules, on another bond or on a capping group may be faster. Most of that search ran on a quicker network that we taught to copy the potential, which then refined the lowest. All structures are closed shells, so no path by way of radicals, or of the solid's own electrons and holes, was searched.", "structures_and_vibrations": "B3LYP-D4 in PySCF, in a C-PCM continuum of water with SMD's radii (but at least 2 Å for metals), then converged the lowest candidates, followed each saddle downhill to both its ends by relaxations in short steps, and gave the vibrations, by differences of its forces. Its basis is def2-SVP on H to F, and def2-TZVP on heavier atoms without the main groups' f functions, with diffuse functions on N, chalcogens and halogens. Every structure, vibration and energy here is from DFT or beyond. ", "energies": "Final energies are single points by PySCF, in the def2-TZVPD basis with density fitting, in SMD's continuum of water at 25 °C, with SMD18's radii for Br and I and at least 2 Å for each metal. Elements past Kr have def2's scalar-relativistic core potentials, and there is no other relativity, no spin–orbit coupling and no counterpoise correction. The second continuum is C-PCM, with 1.2 times the van der Waals radii (1.32 Å for H, and at least 2.4 Å for metals) and no surface tensions. The values in a vacuum are on the same structures. There most ions with two or more negative charges don't bind their last electrons, which only the basis holds in. CCSD(T) is a composite estimate of its basis limit in a vacuum, with ωB97M-V's solvation energy added: Hartree–Fock in quadruple zeta, MP2's correlation extrapolated from triple and quadruple zeta (both by PySCF), and Psi4's DLPNO-CCSD(T) less its local MP2 in triple zeta, with its normal cut-offs, but for a tight one on pairs and looser ones on triples. The bases are jun-cc-pV(n+d)Z for H, B to F and Al to Cl, cc-pwCVnZ for the d block, and aug-cc-pwCVnZ less its highest diffuse shell for the heavier p block, with core potentials from Cu on. The d block's outer cores and the heavier p block's d shells are correlated, and other cores are frozen. On 14 small reactions of ours, the local approximation was 0.014 eV (0.6% of their mean size) from canonical CCSD(T) on average, and at most 0.04 eV (3%), and bound every complex a little too weakly.", "charges_and_bond_orders": "Charges, Wiberg's bond orders (both in intrinsic atomic orbitals) and frontier levels are ωB97M-V's in SMD. Atoms are numbered by their lines in that point's own structure, and angles are in degrees.", "free_energies": "A free energy adds to each method's energy the zero-point and thermal terms of a rigid rotor and harmonic oscillator, with Grimme's free-rotor entropy for soft modes, at 1 mol/L. Each state is the lowest arrangement that was found for it, with no symmetry number or entropy of conformers, so values are for one bond. Changes of conformer and of hydrogen bonds, the moves of protons away from an intermediate's centre or within the reactants' and products' complexes, and a metal's uptake of water are all taken to be fast.", "barriers_and_rates": "The barrier is the largest rise in free energy along the path, from the separate reactants, their complex, or any intermediate that is reached before that rise's top. B3LYP-D4, with estimated thermal terms, judges which minima off the path are so reached. But where such a minimum seemed deep enough to raise the barrier, and its way in lay within about 30 kJ/mol of that top, ωB97M-V at 25 °C settles it for all methods. Every method's barrier is along the path that is lowest by ωB97M-V, which needn't be its own lowest. Rates are Eyring's, with no tunnelling or recrossing. The continuum is that of pure water at 25 °C at every temperature, which is a rough stand-in for a hot or concentrated bath, and its own entropy is counted in the energy. Bringing molecules together costs a gas's entropy here, so a barrier from the separate reactants probably grows too fast with temperature, by roughly 15 kJ/mol in 100 K, and these rates give no reliable activation energy."}, "known_errors": "These calculations missed their check against measurements, in every method. On 31 measured rates of molecules in water, ωB97M-V's barriers are 13 kJ/mol (17%) off on average, which is over a hundredfold in rate. It orders 49 of 53 clearly different pairs of molecules' rates rightly, but its differences are about as far off as the measured ones are large. Against 19 etch rates of Si, Ge and their compounds, each taken as one site's barrier, it's 27 kJ/mol (30%) off, and orders only 16 of 21 clear pairs rightly, so it doesn't predict selectivities. Its 22 activation energies are 30 kJ/mol (51%) too low on average. No molecule tested an oxidation, fluoride's attack on Si, or any bond of Si or Ge but Si–O, and nothing tested HfO₂, ZrO₂, a low-k film or any III–V compound but AlN. In our oxidations by peroxides, ωB97M-V is on average 14 kJ/mol (about 12% of the barrier) above CCSD(T) at 100 highest saddles whose O–O is over 1.7 Å, by up to 49, but on average level with it at 292 shorter ones. So a barrier with a long O–O is probably too high, and its choice between two mechanisms with unlike O–O lengths is unreliable. The products' complex is the lowest oxidised form that was found, which may lie further steps beyond the last saddle. In our own tests, three new searches in place of the one, with an earlier and less thorough way of following them up, moved 102 barriers by 4 kJ/mol (6%) on average, 13 of them by over 10, and by at most 26. Converging and vibrating the structures again in a triple-zeta basis on every atom moved 21 smaller cases' barriers by 1.2 kJ/mol (1.4%) on average, and by at most 4. The forces leave out the grid's response. Adding it, on a finer grid, moved 34 structures' free energies by 0.3 kJ/mol on average (0.4% of a typical barrier), and by at most 3.", "separate_reactants": {"about": "The zero of every level is the cluster alone at 1 mol/L, and the etchant together with its waters at 1 mol/L, each in the continuum. The etchant's waters are arranged as in a further search, for forms with fewer hydrogen bonds, whose softer vibrations lower the free energy. ", "cluster": {"centre": "Si2", "centre's_charge": 2.04, "centre's_neighbours": [{"atoms": "Si2–C5", "group": "CH₂(Si), which leaves", "length_ang": 1.812, "bond_order": 0.83, "charge": -1.17}, {"atoms": "Si2–F1", "group": "F", "length_ang": 1.598, "bond_order": 0.65, "charge": -0.57, "hydrogen_bonds_accepted": 0, "angle_from_the_leaving_atom": 113}, {"atoms": "Si2–F3", "group": "F", "length_ang": 1.598, "bond_order": 0.65, "charge": -0.57, "hydrogen_bonds_accepted": 0, "angle_from_the_leaving_atom": 113}, {"atoms": "Si2–F4", "group": "F", "length_ang": 1.598, "bond_order": 0.66, "charge": -0.57, "hydrogen_bonds_accepted": 0, "angle_from_the_leaving_atom": 114}], "highest_filled_eV": -11.621, "lowest_empty_eV": 0.844}, "etchant_with_its_waters": {"molecules": "HO₂⁻ + 3 H₂O", "highest_filled_eV": -8.871, "imaginary_modes_counted_as_real_per_cm": ["54i"]}}, "mechanism": "oxidation in several steps", "lowest_path_found": [{"point": "the reactants' complex", "molecules": "Si₂CH₅F₃ + HO₂⁻ + 3 H₂O", "free_energy_at_25_C_kJ_per_mol": {"ωB97M-V": 37.5, "PBE0-D3(BJ)": 43.2, "r²SCAN-D4": 37.3, "LC-ωPBE-D3(BJ)": 43.4, "CCSD(T)": 43.1, "ωB97M-V in C-PCM": 37.4}, "energy_without_thermal_terms_by_ωB97M-V_kJ_per_mol": -27.4, "centre": "Si2", "centre's_charge": 1.99, "centre's_neighbours": [{"atoms": "Si2–C5", "group": "CH₂(Si), which leaves", "length_ang": 1.82, "bond_order": 0.83, "charge": -1.15}, {"atoms": "Si2–F1", "group": "F", "length_ang": 1.602, "bond_order": 0.65, "charge": -0.57, "hydrogen_bonds_accepted": 0, "angle_from_the_leaving_atom": 119}, {"atoms": "Si2–F3", "group": "F", "length_ang": 1.62, "bond_order": 0.62, "charge": -0.59, "hydrogen_bonds_accepted": 0, "angle_from_the_leaving_atom": 106}, {"atoms": "Si2–F4", "group": "F", "length_ang": 1.605, "bond_order": 0.64, "charge": -0.57, "hydrogen_bonds_accepted": 0, "angle_from_the_leaving_atom": 119}]}, {"point": "held point 1", "what": "No lower saddle was found for this part, in which Si2–O7 forms. In its place this is the structure relaxed with Si2–O7 held apart, from which DFT falls to the bonded side when it's let go.", "force_left_on_that_bond_eV_per_ang": 0.02, "free_energy_at_25_C_kJ_per_mol": {"ωB97M-V": 34.2, "PBE0-D3(BJ)": 37.8, "r²SCAN-D4": 32.0, "LC-ωPBE-D3(BJ)": 38.9, "CCSD(T)": 36.1, "ωB97M-V in C-PCM": 36.8}, "energy_without_thermal_terms_by_ωB97M-V_kJ_per_mol": -21.7, "note": "By ωB97M-V, with the thermal terms, it lies under a neighbouring minimum, and so is no barrier from that side.", "centre": "Si2", "centre's_charge": 2.02, "centre's_neighbours": [{"atoms": "Si2–C5", "group": "CH₂(Si), which leaves", "length_ang": 1.81, "bond_order": 0.84, "charge": -1.16}, {"atoms": "Si2–F1", "group": "F", "length_ang": 1.598, "bond_order": 0.66, "charge": -0.56, "hydrogen_bonds_accepted": 0, "angle_from_the_leaving_atom": 115}, {"atoms": "Si2–F3", "group": "F", "length_ang": 1.602, "bond_order": 0.65, "charge": -0.57, "hydrogen_bonds_accepted": 0, "angle_from_the_leaving_atom": 112}, {"atoms": "Si2–F4", "group": "F", "length_ang": 1.601, "bond_order": 0.65, "charge": -0.56, "hydrogen_bonds_accepted": 0, "angle_from_the_leaving_atom": 114}, {"atoms": "Si2–O7", "group": "O(O)", "length_ang": 3.369, "bond_order": 0, "charge": -0.55, "hydrogen_bonds_accepted": 3, "angle_from_the_leaving_atom": 76}], "other_imaginary_modes_counted_as_real_per_cm": ["8i"]}, {"point": "intermediate 1", "what": "an adduct", "molecules": "Si₂CH₆O₂F₃⁻ + 3 H₂O", "free_energy_at_25_C_kJ_per_mol": {"ωB97M-V": -21.6, "PBE0-D3(BJ)": -15.8, "r²SCAN-D4": -21.2, "LC-ωPBE-D3(BJ)": -16.7, "CCSD(T)": -15.7, "ωB97M-V in C-PCM": -27.1}, "energy_without_thermal_terms_by_ωB97M-V_kJ_per_mol": -103.1, "centre": "Si2", "centre's_charge": 1.91, "centre's_neighbours": [{"atoms": "Si2–C5", "group": "CH₂(Si), which leaves", "length_ang": 1.874, "bond_order": 0.74, "charge": -1.12}, {"atoms": "Si2–F1", "group": "F", "length_ang": 1.648, "bond_order": 0.6, "charge": -0.6, "hydrogen_bonds_accepted": 0, "angle_from_the_leaving_atom": 125}, {"atoms": "Si2–F3", "group": "F", "length_ang": 1.713, "bond_order": 0.5, "charge": -0.66, "hydrogen_bonds_accepted": 0, "angle_from_the_leaving_atom": 92}, {"atoms": "Si2–F4", "group": "F", "length_ang": 1.65, "bond_order": 0.58, "charge": -0.61, "hydrogen_bonds_accepted": 0, "angle_from_the_leaving_atom": 122}, {"atoms": "Si2–O7", "group": "O(O)", "length_ang": 1.789, "bond_order": 0.52, "charge": -0.55, "hydrogen_bonds_accepted": 1, "angle_from_the_leaving_atom": 88}]}, {"point": "saddle 1", "what": "Between the two ends of its descents, Si2–O9 forms.", "unstable_mode_per_cm": "66i", "that_mode_mostly_changes": ["Si2–O9"], "free_energy_at_25_C_kJ_per_mol": {"ωB97M-V": 2.0, "PBE0-D3(BJ)": 14.7, "r²SCAN-D4": 3.6, "LC-ωPBE-D3(BJ)": 11.8, "CCSD(T)": 11.1, "ωB97M-V in C-PCM": -5.9}, "energy_without_thermal_terms_by_ωB97M-V_kJ_per_mol": -78.5, "centre": "Si2", "centre's_charge": 1.87, "centre's_neighbours": [{"atoms": "Si2–C5", "group": "CH₂(Si), which leaves", "length_ang": 1.894, "bond_order": 0.73, "charge": -1.1}, {"atoms": "Si2–F1", "group": "F", "length_ang": 1.661, "bond_order": 0.56, "charge": -0.62, "hydrogen_bonds_accepted": 0, "angle_from_the_leaving_atom": 107}, {"atoms": "Si2–F3", "group": "F", "length_ang": 1.685, "bond_order": 0.55, "charge": -0.6, "hydrogen_bonds_accepted": 0, "angle_from_the_leaving_atom": 155}, {"atoms": "Si2–F4", "group": "F", "length_ang": 1.693, "bond_order": 0.52, "charge": -0.64, "hydrogen_bonds_accepted": 0, "angle_from_the_leaving_atom": 93}, {"atoms": "Si2–O8", "group": "O(O)", "length_ang": 1.796, "bond_order": 0.53, "charge": -0.53, "hydrogen_bonds_accepted": 1, "angle_from_the_leaving_atom": 87}, {"atoms": "Si2–O9", "group": "OH₂", "length_ang": 2.594, "bond_order": 0.12, "charge": -0.78, "hydrogen_bonds_accepted": 0, "angle_from_the_leaving_atom": 81}]}, {"point": "intermediate 2", "what": "an adduct", "molecules": "Si₂CH₈O₃F₃⁻ + 2 H₂O", "free_energy_at_25_C_kJ_per_mol": {"ωB97M-V": 1.9, "PBE0-D3(BJ)": 15.0, "r²SCAN-D4": 2.8, "LC-ωPBE-D3(BJ)": 10.1, "CCSD(T)": 13.4, "ωB97M-V in C-PCM": -5.3}, "energy_without_thermal_terms_by_ωB97M-V_kJ_per_mol": -83.8, "centre": "Si2", "centre's_charge": 1.84, "centre's_neighbours": [{"atoms": "Si2–C5", "group": "CH₂(Si), which leaves", "length_ang": 1.91, "bond_order": 0.7, "charge": -1.1}, {"atoms": "Si2–F1", "group": "F", "length_ang": 1.721, "bond_order": 0.5, "charge": -0.62, "hydrogen_bonds_accepted": 0, "angle_from_the_leaving_atom": 168}, {"atoms": "Si2–F3", "group": "F", "length_ang": 1.694, "bond_order": 0.52, "charge": -0.64, "hydrogen_bonds_accepted": 0, "angle_from_the_leaving_atom": 100}, {"atoms": "Si2–F4", "group": "F", "length_ang": 1.699, "bond_order": 0.51, "charge": -0.65, "hydrogen_bonds_accepted": 0, "angle_from_the_leaving_atom": 94}, {"atoms": "Si2–O8", "group": "O(O)", "length_ang": 1.814, "bond_order": 0.51, "charge": -0.54, "hydrogen_bonds_accepted": 1, "angle_from_the_leaving_atom": 88}, {"atoms": "Si2–O9", "group": "OH₂", "length_ang": 2.064, "bond_order": 0.31, "charge": -0.71, "hydrogen_bonds_accepted": 0, "angle_from_the_leaving_atom": 88}]}, {"point": "saddle 2", "what": "Between the two ends of its descents, C5–O8 forms, Si2–C5 breaks, O7–O8 breaks and H23 moves from O9 to O7.", "unstable_mode_per_cm": "540i", "that_mode_mostly_changes": ["O7–O8", "C5–O8"], "free_energy_at_25_C_kJ_per_mol": {"ωB97M-V": 95.0, "PBE0-D3(BJ)": 91.0, "r²SCAN-D4": 52.4, "LC-ωPBE-D3(BJ)": 120.4, "CCSD(T)": 101.2, "ωB97M-V in C-PCM": 87.4}, "energy_without_thermal_terms_by_ωB97M-V_kJ_per_mol": 10.1, "centre": "Si2", "centre's_charge": 1.88, "centre's_neighbours": [{"atoms": "Si2–C5", "group": "CH₂(Si), which leaves", "length_ang": 2.018, "bond_order": 0.51, "charge": -1.02}, {"atoms": "Si2–F1", "group": "F", "length_ang": 1.778, "bond_order": 0.43, "charge": -0.63, "hydrogen_bonds_accepted": 1, "angle_from_the_leaving_atom": 90}, {"atoms": "Si2–F3", "group": "F", "length_ang": 1.69, "bond_order": 0.52, "charge": -0.64, "hydrogen_bonds_accepted": 0, "angle_from_the_leaving_atom": 95}, {"atoms": "Si2–F4", "group": "F", "length_ang": 1.717, "bond_order": 0.49, "charge": -0.67, "hydrogen_bonds_accepted": 0, "angle_from_the_leaving_atom": 94}, {"atoms": "Si2–O8", "group": "O(O)", "length_ang": 1.768, "bond_order": 0.51, "charge": -0.49, "hydrogen_bonds_accepted": 0, "angle_from_the_leaving_atom": 73}, {"atoms": "Si2–O9", "group": "OH", "length_ang": 1.758, "bond_order": 0.57, "charge": -0.89, "hydrogen_bonds_accepted": 1, "angle_from_the_leaving_atom": 166}], "other_changing_bonds": [{"atoms": "C5–O8", "length_ang": 2.249, "bond_order": 0.24}, {"atoms": "O7–O8", "length_ang": 1.71, "bond_order": 0.67}]}, {"point": "the products' complex", "molecules": "Si₂CH₆O₂F₃⁻ + 3 H₂O", "free_energy_at_25_C_kJ_per_mol": {"ωB97M-V": -352.3, "PBE0-D3(BJ)": -339.4, "r²SCAN-D4": -344.5, "LC-ωPBE-D3(BJ)": -347.6, "CCSD(T)": -355.7, "ωB97M-V in C-PCM": -361.7}, "energy_without_thermal_terms_by_ωB97M-V_kJ_per_mol": -434.5, "centre": "Si2", "centre's_charge": 1.99, "centre's_neighbours": [{"atoms": "Si2–C5", "group": "CH₂(O)(Si), which leaves", "length_ang": 2.807, "bond_order": 0, "charge": -0.42}, {"atoms": "Si2–F1", "group": "F", "length_ang": 1.646, "bond_order": 0.59, "charge": -0.61, "hydrogen_bonds_accepted": 0}, {"atoms": "Si2–F3", "group": "F", "length_ang": 1.705, "bond_order": 0.5, "charge": -0.65, "hydrogen_bonds_accepted": 0}, {"atoms": "Si2–F4", "group": "F", "length_ang": 1.69, "bond_order": 0.51, "charge": -0.65, "hydrogen_bonds_accepted": 0}, {"atoms": "Si2–O8", "group": "O(C)", "length_ang": 1.672, "bond_order": 0.67, "charge": -0.73, "hydrogen_bonds_accepted": 1}, {"atoms": "Si2–O9", "group": "OH", "length_ang": 1.678, "bond_order": 0.68, "charge": -0.88, "hydrogen_bonds_accepted": 1}]}], "barrier": {"at_25_C_kJ_per_mol": {"ωB97M-V": 131.5, "PBE0-D3(BJ)": 122.5, "r²SCAN-D4": 86.4, "LC-ωPBE-D3(BJ)": 153.2, "CCSD(T)": 129.5, "ωB97M-V in C-PCM": 129.2}, "range_over_the_methods_kJ_per_mol": 66.8, "that_range_as_percent_of_ωB97M-V's_barrier": 51, "by_ωB97M-V_it_runs": "from intermediate 3, a side well that is reached more easily than that top, to saddle 2", "its_parts_by_ωB97M-V_kJ_per_mol": {"energy_in_a_vacuum": 171.8, "the_continuum": -38.2, "zero_point_energy": -7.9, "thermal_enthalpy": -3.5, "minus_T_times_entropy": 9.2}, "the_same_rise_by_the_structures'_B3LYP-D4_kJ_per_mol": 116.1}, "rates": [{"celsius": 25, "barrier_by_ωB97M-V_kJ_per_mol": 131.5, "log10_of_the_rate_per_second_with_1_mol_per_L_of_etchant": {"ωB97M-V": -10.2, "PBE0-D3(BJ)": -8.7, "r²SCAN-D4": -2.3, "LC-ωPBE-D3(BJ)": -14.0, "CCSD(T)": -9.9, "ωB97M-V in C-PCM": -9.8}, "log10_of_the_dilute_rate_constant_from_the_separate_reactants_by_ωB97M-V_L_per_mol_s": -3.9}, {"celsius": 80, "barrier_by_ωB97M-V_kJ_per_mol": 132.8, "log10_of_the_rate_per_second_with_1_mol_per_L_of_etchant": {"ωB97M-V": -6.8, "PBE0-D3(BJ)": -5.4, "r²SCAN-D4": -0.1, "LC-ωPBE-D3(BJ)": -10.0, "CCSD(T)": -6.5, "ωB97M-V in C-PCM": -6.4}}], "other_minima": [{"point": "intermediate 3", "what": "an adduct", "molecules": "Si₂CH₆OF₃⁻ + H₂O₂ + 2 H₂O", "free_energy_at_25_C_kJ_per_mol": {"ωB97M-V": -36.4, "PBE0-D3(BJ)": -31.5, "r²SCAN-D4": -34.0, "LC-ωPBE-D3(BJ)": -32.8, "CCSD(T)": -28.3, "ωB97M-V in C-PCM": -41.9}, "energy_without_thermal_terms_by_ωB97M-V_kJ_per_mol": -123.5, "centre": "Si2", "centre's_charge": 1.91, "centre's_neighbours": [{"atoms": "Si2–C5", "group": "CH₂(Si), which leaves", "length_ang": 1.871, "bond_order": 0.74, "charge": -1.13}, {"atoms": "Si2–F1", "group": "F", "length_ang": 1.779, "bond_order": 0.43, "charge": -0.64, "hydrogen_bonds_accepted": 1, "angle_from_the_leaving_atom": 91}, {"atoms": "Si2–F3", "group": "F", "length_ang": 1.649, "bond_order": 0.59, "charge": -0.6, "hydrogen_bonds_accepted": 0, "angle_from_the_leaving_atom": 118}, {"atoms": "Si2–F4", "group": "F", "length_ang": 1.712, "bond_order": 0.49, "charge": -0.66, "hydrogen_bonds_accepted": 0, "angle_from_the_leaving_atom": 94}, {"atoms": "Si2–O9", "group": "OH", "length_ang": 1.678, "bond_order": 0.7, "charge": -0.89, "hydrogen_bonds_accepted": 1, "angle_from_the_leaving_atom": 124}]}], "net_reaction": {"about": "That bond's reaction with the neutral reagent, between separate molecules in the continuum with no explicit water, each at 1 mol/L but for water, which is pure. The path's own products may differ from these, as by taking up water. Against eight measured equilibria, ωB97M-V's net reactions are 28 kJ/mol (109%) too favourable for the four in which HF replaces a borate's OH, and 6 (47%) off on average for the rest.", "smiles": "F[Si](F)(F)C[SiH3] + OO >> F[Si](F)(F)OC[SiH3] + O", "free_energy_at_25_C_kJ_per_mol": {"ωB97M-V": -290.3, "PBE0-D3(BJ)": -282.9, "r²SCAN-D4": -286.9, "LC-ωPBE-D3(BJ)": -287.0, "CCSD(T)": -300.7, "ωB97M-V in C-PCM": -293.1}, "energy_without_thermal_terms_by_ωB97M-V_kJ_per_mol": -305.4}, "other_saddles_or_held_points": {"about": "These are the structures' own B3LYP-D4 energies, with no thermal terms, above the reactants' complex. None is on the paths above.", "list": [{"between": ["intermediate 3", "an adduct"], "is_a_saddle": true, "energy_kJ_per_mol": -14.2, "changing_bonds_ang": ["O–H 1.26", "O–H 1.17", "O–H 1.33", "O–H 1.12"]}, {"between": ["the reactants' complex", "an adduct"], "is_a_saddle": false, "energy_kJ_per_mol": 5.6, "changing_bonds_ang": ["Si–O 3.37"]}]}, "starts_in_the_search": 6285, "series": ["Si–CH₂SiH₃, with OH or F on the centre, in which what changes is the number of F groups on the centre", "SiF₃ bound to a bridging C, in which what changes is the group that leaves", "SiF–CH₂SiH₃, with F or CH₂SiH₃ on the centre, in which what changes is the number of CH₂SiH₃ groups on the centre", "SiF₃ bound to SiH₃ through a bridge, in which what changes is the bridge", "SiF₃–CH₂SiH₃ with each etchant"], "structures_ang": {"the separate cluster": ["F 0.192 -0.428 2.384", "Si 0.651 -1.024 0.973", "F -0.305 -2.278 0.713", "F 2.100 -1.648 1.229", "C 0.609 0.200 -0.362", "Si -1.062 0.958 -0.806", "H 1.299 1.018 -0.084", "H 1.024 -0.279 -1.268", "H -1.998 -0.102 -1.254", "H -1.639 1.645 0.375", "H -0.871 1.939 -1.900"], "the reactants' complex": ["F 0.703 2.145 1.490", "Si 0.146 0.755 2.060", "F -0.375 1.221 3.522", "F 1.381 -0.174 2.492", "C -1.277 -0.018 1.227", "Si -1.505 -1.865 1.512", "O 0.668 0.307 -1.388", "O 1.338 0.064 -0.118", "O 2.618 0.586 -3.125", "O -0.325 2.769 -1.347", "O -0.798 -1.798 -2.044", "H -2.186 0.493 1.588", "H -1.196 0.149 0.142", "H -2.728 -2.330 0.814", "H -1.650 -2.143 2.964", "H -0.335 -2.623 1.006", "H 1.507 -0.894 -0.133", "H 1.874 0.493 -2.450", "H 2.900 1.510 -3.056", "H -0.195 3.092 -0.443", "H 0.054 1.839 -1.330", "H -0.383 -2.563 -1.621", "H -0.238 -1.013 -1.762"], "held point 1": ["F 2.377 -1.285 0.666", "Si 1.015 -1.896 0.096", "F 1.271 -3.477 0.078", "F 0.972 -1.486 -1.450", "C -0.472 -1.457 1.030", "Si -2.066 -2.366 0.585", "O 0.658 1.408 -0.458", "O 1.520 1.469 -1.639", "O -1.708 0.802 -1.444", "O -0.023 3.946 -0.128", "O 2.270 1.624 1.605", "H -0.630 -0.374 0.900", "H -0.263 -1.636 2.099", "H -1.983 -3.773 1.049", "H -2.280 -2.363 -0.883", "H -3.209 -1.699 1.250", "H 1.547 0.540 -1.924", "H -0.804 1.033 -1.063", "H -2.020 1.622 -1.852", "H 0.225 2.982 -0.274", "H -0.727 4.120 -0.770", "H 1.663 1.518 0.807", "H 2.668 0.750 1.720"], "intermediate 1": ["F 2.080 1.436 -2.374", "Si 1.409 1.263 -0.878", "F 2.359 2.579 -0.332", "F 0.060 2.189 -0.668", "C 2.064 0.134 0.467", "Si 1.180 0.312 2.106", "O 0.412 -0.104 -1.458", "O -0.484 0.216 -2.552", "O -2.835 0.554 -1.237", "O -2.661 -1.349 0.728", "O -0.426 -2.422 -0.397", "H 1.994 -0.925 0.175", "H 3.127 0.366 0.647", "H 1.730 -0.638 3.111", "H -0.274 0.034 1.974", "H 1.330 1.686 2.655", "H -1.345 0.371 -2.076", "H -2.811 -0.092 -0.485", "H -2.867 1.427 -0.817", "H -1.839 -1.793 0.395", "H -2.394 -0.933 1.561", "H 0.245 -2.729 0.231", "H -0.057 -1.581 -0.777"], "saddle 1": ["F -1.156 2.254 1.365", "Si -0.486 1.498 0.046", "F 0.564 2.728 -0.426", "F -1.618 2.128 -1.044", "C -1.242 -0.237 -0.030", "Si -2.576 -0.541 1.238", "O 1.840 1.680 1.554", "O 0.879 0.768 0.956", "O 0.656 0.658 -2.126", "O 1.468 -1.982 -1.914", "O 2.264 -1.517 0.648", "H -0.483 -1.021 0.113", "H -1.684 -0.396 -1.026", "H -2.050 -0.456 2.627", "H -3.699 0.427 1.118", "H -3.161 -1.903 1.080", "H 1.480 1.162 -2.185", "H 1.732 -0.690 0.789", "H 1.946 2.354 0.854", "H 0.691 -2.561 -1.910", "H 0.940 -0.286 -2.075", "H 1.943 -2.141 1.317", "H 1.751 -1.925 -0.966"], "intermediate 2": ["F -0.436 -2.621 0.952", "Si -0.656 -0.914 0.918", "F -0.331 -0.795 2.576", "F -2.313 -1.163 1.199", "C -0.863 0.932 0.476", "Si -0.756 2.106 1.914", "O 1.990 -1.840 0.835", "O 1.095 -0.751 0.472", "O -1.093 -1.344 -1.054", "O -0.028 0.214 -2.928", "O 2.299 0.477 -1.568", "H -0.106 1.256 -0.257", "H -1.844 1.077 -0.006", "H -0.971 3.518 1.476", "H 0.579 2.078 2.573", "H -1.783 1.836 2.956", "H 1.372 -2.599 0.874", "H -0.686 -0.761 -1.762", "H -0.849 -2.255 -1.279", "H 0.873 0.377 -2.544", "H 0.128 -0.263 -3.758", "H 1.875 0.053 -0.772", "H 2.505 1.383 -1.294"], "saddle 2": ["F -1.205 -0.011 1.270", "Si -0.881 1.441 0.297", "F -2.399 2.005 0.781", "F -0.607 2.922 -0.529", "C -1.559 0.501 -1.355", "Si -0.624 -0.616 -2.509", "O 1.969 1.014 0.338", "O 0.508 0.677 -0.485", "O 0.063 2.064 1.642", "O 2.533 -1.335 1.216", "O 0.046 -2.343 1.324", "H -2.387 -0.086 -0.925", "H -1.957 1.342 -1.946", "H -1.556 -1.169 -3.544", "H 0.442 0.083 -3.272", "H -0.035 -1.801 -1.834", "H -0.104 1.574 2.459", "H 3.046 -1.831 0.558", "H 2.210 0.081 0.696", "H -0.451 -1.489 1.295", "H 1.649 -1.791 1.266", "H -0.178 -2.738 2.180", "H 1.479 1.507 1.079"], "the products' complex": ["F 3.167 -0.929 1.125", "Si 1.839 -0.238 0.442", "F 2.236 1.222 1.230", "F 1.509 -1.695 -0.349", "C -0.253 0.545 2.143", "Si -1.244 1.861 1.212", "O -2.053 -1.108 -2.089", "O 0.376 -0.377 1.239", "O 1.978 0.507 -1.056", "O -1.511 -2.165 0.458", "O 0.411 -0.277 -3.154", "H 0.488 1.018 2.805", "H -0.934 -0.040 2.782", "H -1.871 2.791 2.189", "H -2.310 1.217 0.403", "H -0.362 2.632 0.300", "H 0.990 0.028 -2.413", "H -1.183 -0.816 -2.443", "H -1.853 -1.492 -1.207", "H -1.132 -3.053 0.383", "H 2.170 1.455 -1.011", "H 0.298 0.502 -3.718", "H -0.756 -1.587 0.732"], "intermediate 3": ["F -1.868 0.775 1.186", "Si -0.223 1.424 1.377", "F -0.895 2.656 2.243", "F 1.312 2.170 1.514", "C 0.314 -0.117 2.292", "Si 0.992 -1.485 1.217", "O -2.116 0.322 -1.863", "O -2.803 -0.539 -0.928", "O -0.128 1.616 -0.288", "O 1.797 0.676 -1.959", "O -0.084 -1.136 -2.800", "H -0.537 -0.540 2.850", "H 1.104 0.137 3.018", "H 1.344 -2.679 2.034", "H 0.007 -1.919 0.192", "H 2.226 -1.054 0.506", "H -0.896 1.285 -0.799", "H 1.189 1.077 -1.288", "H -1.395 -0.275 -2.224", "H -2.510 -0.159 -0.064", "H 0.012 -1.932 -2.255", "H 0.666 -0.549 -2.523", "H 2.492 0.245 -1.437"]}, "run_times": ["search by a learned potential (OrbMol-v2) plus a model of solvation, 4 runs (11 to 23 atoms): 21 to 1,373 s each on 16 vCPUs (AMD EPYC, Intel Xeon).", "convergence of saddles, with the descents to their ends, by B3LYP-D4 in C-PCM water, in PySCF, 6 runs (23 atoms): 214 to 713 s each on 8 vCPUs (AMD EPYC, Intel Xeon).", "relaxation of the lowest candidates by B3LYP-D4 in C-PCM water, in PySCF, 5 runs (23 atoms): 284 to 405 s each on 8 vCPUs (AMD EPYC, Intel Xeon).", "vibrations by B3LYP-D4 in C-PCM water, in PySCF, 8 runs (23 atoms): 442 to 851 s each on 16 vCPUs (AMD EPYC, Intel Xeon).", "relaxation of the lowest candidates by B3LYP-D4 in C-PCM water, in PySCF, 5 runs (3 to 12 atoms): 17 to 149 s each on 4 vCPUs (AMD EPYC).", "vibrations by B3LYP-D4 in C-PCM water, in PySCF, 5 runs (3 to 12 atoms): 7 to 225 s each on 4 vCPUs (AMD EPYC).", "search by a learned potential (OrbMol-v2) plus a model of solvation, 2 runs (3 to 4 atoms): 10 to 60 s each on 4 vCPUs (AMD EPYC).", "def2-TZVPD single points in PySCF, in four functionals in SMD water, and in ωB97M-V also in C-PCM and a vacuum, 13 runs (3 to 23 atoms): 18 to 859 s each on 4 vCPUs (AMD EPYC, Intel Xeon)."]}